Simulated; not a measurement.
{"formula": "VMoMn4", "space_group": "C2", "property": "altermagnetism and spin splitting", "method": {"name": "r²SCAN", "program": "dft", "known_error": "Its classing of a given order agreed with a second analysis for all 137 antiferromagnets in our tests, so it is as sure as the calculated order and structure."}, "notes": ["The remaining notes are on the crystal's structure and ground state.", "The crystal's structure is within 0.1 Å of space group I-4.", "r²SCAN can give a metal moments that are too large, or that the real one lacks, and can choose the wrong order."], "structure": {"cell": {"a": 6.806, "b": 6.927, "c": 4.822, "beta": 134.52}, "sites": [["V", "2a", 0, 0, 0], ["Mo", "2b", 0, 0.2488, 0.5], ["Mn", "4c", 0.0227, 0.6214, 0.7643], ["Mn", "4c", 0.2448, 0.8828, 0.7359]], "relaxed_in": "r²SCAN", "starting_structure": "a calculated one from the Alexandria database"}, "values": {"is_altermagnet": false, "largest_spin_moment_within_a_sphere_μB": 2.81}, "ground_state": {"method": "r²SCAN", "program": "dft", "energy_above_hull_meV_per_atom": 211, "magnetic_order": "antiferromagnetic"}, "notes_on_the_results": {"notes": ["In the calculated order, spins are opposed in all of the Mn1–Mn1 pairs at 2.34 Å and in all of the Mn2–Mn2 pairs at 2.38 Å. An element's sites are numbered as they come in the structure. The real crystal's pattern can be another.", "It isn't an altermagnet, since a translation takes one spin's atoms to the other's, which makes the two spins' bands the same at every k-point. None of the orders that were searched is one.", "The remaining notes are on the crystal's structure and ground state.", "The crystal's relaxation began in space group F-43m with 6 atoms in the primitive cell, and didn't keep that symmetry."]}}